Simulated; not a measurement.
{"formula": "Li2TlLaBr6", "space_group": "R3", "property": "refractive index and optical absorption", "method": {"name": "r²SCAN+rVV10 by independent particles, moved to HSE06's gap, without excitons, local fields, phonons or spin–orbit coupling", "program": "dft", "known_error": "In our tests on 54 crystals with direct gaps over 1.2 eV, it missed the refractive index measured below the gap by 3% on average, while Abbe numbers were about a quarter too high, and absorption near the edge was often only half the measured."}, "notes": ["If p, d or f levels of Tl form a band edge, spin–orbit coupling mixes them, which can brighten a weak or forbidden transition, though not one that parity forbids. r²SCAN+rVV10 misplaces the f levels of La, so the transitions from or to them are unreliable.", "The onsets share the error of HSE06's gap. In our tests on ten halides of Tl or Pb, HSE06 without spin–orbit coupling missed the measured gap by 0.3 eV on average, either way.", "In our tests on five halides of Tl or Pb, HSE06's gap with the coupling was 0.4 to 1.0 eV narrower than the measured one.", "Coordinates of k are in the reciprocal axes of the conventional cell.", "The remaining notes are on the crystal's structure and ground state.", "Without spin–orbit coupling, the gap in r²SCAN+rVV10 of a halide of Tl or Pb is typically about 10% too narrow.", "With spin–orbit coupling a gap in r²SCAN+rVV10 is usually too narrow, so it needn't be nearer the real one than the gap without."], "caution": "Some of these results are doubtful; see the notes after them.", "structure": {"cell": {"a": 7.306, "c": 19.002}, "sites": [["Li", "3a", 0, 0, 0], ["Li", "3a", 0, 0, 0.4924], ["Tl", "3a", 0, 0, 0.2197], ["La", "3a", 0, 0, 0.6939], ["Br", "9b", 0.004, 0.574, 0.2533], ["Br", "9b", 0.0425, 0.332, 0.0851]], "relaxed_in": "r²SCAN+rVV10", "starting_structure": "a calculated one from the Alexandria database"}, "values": {"refractive_index_at_long_wavelengths": 1.9, "electronic_permittivity": 3.62, "refractive_index_at_589_nm": 1.95, "refractive_index_at_589_nm_by_polarisation": {"across c": 1.96, "along c": 1.92}, "birefringence_at_long_wavelengths": 0.033, "birefringence_at_589_nm": 0.036, "abbe_number": 29, "onset_of_direct_absorption_at_1_per_μm_eV": 4.74, "onset_above_band_gap_eV": 0.14, "onset_of_direct_absorption_at_10_per_μm_eV": 5.4, "direct_absorption_at_589_nm_per_μm": 0, "efficiency_of_an_ideal_solar_cell_0.5_μm_thick_by_direct_absorption_percent": 0.0}, "ground_state": {"method": "r²SCAN+rVV10", "program": "dft", "energy_above_hull_meV_per_atom": 69, "magnetic_order": "none"}, "notes_on_the_results": {"notes": ["Every transition is moved up by 1.18 eV, which makes the least direct gap 4.71 eV, as in HSE06. The band gap in HSE06 is 4.60 eV, and without phonons nothing is absorbed between the two.", "The transition across r²SCAN+rVV10's least direct gap, at a point near k = (0.13, 0.03, 1.49), is weak: its Kane energy 2|p|²/m is 0.05 eV, as a mean over polarisations (0.00 across c and 0.15 along c). That is summed over the 2 transitions within about 0.03 eV of the lowest. The first transition at that point whose mean Kane energy is 1 eV or more lies 1.97 eV higher.", "The polarisations' onsets lie close together: their spread, from where one reaches 1 per μm to where all do, is 0.04 eV.", "Up to 12 eV, the mean ε₂, smoothed by 0.1 eV, has 6 peaks, of which the lowest in energy and the most prominent are 0.38 at 5.0 eV, 2.8 at 5.6 eV, 5.7 at 7.1 eV and 4.8 at 8.4 eV.", "Spin–orbit coupling, which is left out, narrows the least direct gap by 0.31 eV, and may move the onsets by as much."]}, "run_times": {"this_property": ["HSE06 single point with band energies (10 atoms, 16 k-points, bands at 4 k-points): 17 s on 16 vCPUs (Intel Xeon).", "r²SCAN+rVV10 single point with independent-particle optics (10 atoms, 4×4×4 k-mesh, 100 bands, k·p interpolation between the k-points): 89 s on 4 vCPUs (Intel Xeon).", "r²SCAN+rVV10 single point with independent-particle optics (10 atoms, 4×4×4 k-mesh, 1 k-point for the optics, 38 empty bands): 85 s on 4 vCPUs (Intel Xeon).", "Together these used 16 vCPU-minutes."]}}